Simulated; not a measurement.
{"formula": "CoSb3", "space_group": "Im-3", "property": "sound speeds, the Debye temperature, and rough estimates of the thermal conductivity", "method": {"name": "Christoffel's equation for sound, starting from the crystal as relaxed in r²SCAN", "program": "VASP 6.6.1", "run_in": "r²SCAN", "by_quantity": ["Debye temperature, longitudinal speed of sound, transverse speed of sound: r²SCAN, from the elastic constants"], "in_general": "The elastic constants, from strained cells in the ground state's own method, give the speeds and the Debye temperature. Cahill's model gives the conductivity of a glass, and Slack's formula a rough one for the crystal, with no scattering calculated and the anharmonicity guessed from Poisson's ratio. In our test on 51 measured crystals, with r²SCAN's elastic constants, Slack's was typically off by a factor of 2.6, either way. The ground state's own program gives the stresses. Our own scripts fit the elastic constants to them, and apply the published formulas."}, "values": {"longitudinal_sound_speed_of_a_polycrystal_in_km/s": 4.87, "shear_sound_speed_of_a_polycrystal_in_km/s": 2.95, "Debye_mean_of_the_sound_speeds_in_km/s": 3.25, "highest_sound_speed_in_any_direction_in_km/s": 5.14, "lowest_sound_speed_in_any_direction_in_km/s": 2.74, "acoustic_impedance_of_a_polycrystal_in_MRayl": 36.9, "Debye_temperature_from_the_elastic_constants_in_K": 339, "least_lattice_thermal_conductivity_at_300_K_by_Cahill's_model_in_W/(m_K)": 0.68, "lattice_thermal_conductivity_at_300_K_by_Slack's_formula_in_W/(m_K)": 11.5}, "structure": {"cell": {"a": 9.061}, "sites": [["Co", "8c", 0.25, 0.25, 0.25], ["Sb", "24g", 0, 0.1586, 0.334]], "relaxed_in": "r²SCAN", "starting_structure": "a measured one from the Crystallography Open Database"}, "notes_on_the_results": {"notes": ["Sound, from the elastic constants by VASP's r²SCAN: in a polycrystal 4.87 km/s lengthwise and 2.95 in shear, from a bulk modulus of 91.7 GPa, a shear modulus of 65.8 GPa and a density of 7.57 g/cm³. Its acoustic impedance is 36.9 MRayl.", "The three waves' speeds in km/s are 5.14, 2.74 and 2.74 along a. Over all directions they range from 2.74 to 5.14.", "Debye temperature: 339 K, from a mean speed of 3.25 km/s, which is over the single crystal's directions and weights the slowest waves most.", "Cahill's model gives 0.68 W/(m K) at 300 K for the conductivity that its lattice would have as a glass, which is roughly the least that it could have.", "Slack's formula gives 11 W/(m K) at 300 K, for 16 atoms in the primitive cell and a Grüneisen parameter of 1.33, which is only guessed from Poisson's ratio, 0.21. No scattering of phonons was calculated."]}, "run_times": {"this_calculation": ["The learned potential PET-OMat, finite-difference Hessian to precondition DFT's relaxation, 2 runs (16 atoms): 11 to 12 s each on 4 vCPUs (AMD EPYC).", "VASP, r²SCAN relaxation in a fixed cell for the elastic constants, 2 runs (16 atoms, 8×8×8 k-mesh): 2.4 h (5 steps) and 5.2 h (14 steps) on 32 vCPUs (AMD EPYC).", "Together these used 243 vCPU-hours."]}}